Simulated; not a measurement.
{"formula": "Sr4Ti3MoO12", "space_group": "C2/m", "property": "refractive index and optical absorption", "method": {"name": "r²SCAN+U by independent particles, moved to HSE06's gap, without excitons, local fields, phonons or spin–orbit coupling", "program": "dft", "known_error": "We have no test on magnets, and in our tests on 54 other crystals with direct gaps over 1.2 eV, it missed the refractive index measured below the gap by 3% on average."}, "notes": ["In a magnet one shift for all transitions is crude, and those within an ion's own shell, which colour many such crystals, are missing.", "The onsets share the error of HSE06's gap. In our one test on a magnet of a 4d or 5d metal HSE06's gap was about 2 eV wider than the measured one, and in 44 magnetic insulators of 3d metals it missed by 0.7 eV on average.", "The remaining notes are on the crystal's structure and ground state.", "The gap in r²SCAN+U may be too narrow, but a U on Mo or W can also open a gap in a crystal that is really a metal.", "r²SCAN+U can choose the wrong magnetic order, or give one to a crystal that really has none.", "With a U, an order of the d orbitals can distort a crystal far more than it really does."], "caution": "Some of these results are doubtful; see the notes after them.", "values": {"refractive_index_at_long_wavelengths": 2.42, "electronic_permittivity": 5.85, "refractive_index_at_589_nm": 3.72, "refractive_index_at_589_nm_by_polarisation": {"at 44° from b": 3.18, "at 6° from a": 3.88, "at 46° from b": 4.13}, "birefringence_at_long_wavelengths": 0.038, "birefringence_at_589_nm": 0.951, "abbe_number": null, "onset_of_direct_absorption_at_1_per_μm_eV": 2.0, "onset_above_band_gap_eV": 1.09, "onset_of_direct_absorption_at_10_per_μm_eV": 2.07, "direct_absorption_at_589_nm_per_μm": 19, "efficiency_of_an_ideal_solar_cell_0.5_μm_thick_by_direct_absorption_percent": 8.9}, "structure": {"cell": {"a": 7.919, "b": 11.104, "c": 6.819, "beta": 125.48}, "sites": [["Sr", "2a", 0, 0, 0], ["Sr", "2b", 0, 0.5, 0], ["Sr", "4f", 0.25, 0.25, 0.5], ["Ti", "2c", 0, 0, 0.5], ["Ti", "4e", 0.25, 0.25, 0], ["Mo", "2d", 0, 0.5, 0.5], ["O", "4g", 0, 0.2405, 0], ["O", "4i", 0.2317, 0, 0.4801], ["O", "8j", 0.1159, 0.3739, 0.7519], ["O", "8j", 0.1356, 0.1261, 0.7519]], "relaxed_in": "r²SCAN+U (U = 1.4 eV on Ti and 2.7 eV on Mo)", "starting_structure": "a calculated one from the Alexandria database"}, "ground_state": {"method": "r²SCAN+U", "program": "dft", "energy_above_hull_meV_per_atom": 7, "magnetic_order": "antiferromagnetic"}, "notes_on_the_results": {"notes": ["Every transition is moved up by 0.11 eV, which makes the least direct gap 1.03 eV, as in HSE06. The band gap in HSE06 is 0.91 eV, and without phonons nothing is absorbed between the two. The calculated cell, of 40 atoms, is nearly 8 copies of a smaller one, whose bands it folds together, so the least direct gap here may be an indirect gap of that smaller cell.", "The transition across r²SCAN+U's least direct gap is forbidden or nearly so: its Kane energy 2|p|²/m is under 0.01 eV. The first transition at that point whose mean Kane energy is 1 eV or more lies 1.28 eV higher.", "Direct absorption that is under 1 per μm, but can still matter in a thick piece, begins at the least direct gap of 1.03 eV.", "The polarisations' onsets lie close together: their spread, from where one reaches 1 per μm to where all do, is 0.07 eV.", "Up to 8 eV, the mean ε₂, smoothed by 0.1 eV, has peaks of 5.3 at 2.2 eV and 6.6 at 4.9 eV.", "Light of 589 nm lies above the direct gap, so the index there is the real part of a complex one, which we haven't tested and which can change fast with the wavelength. The mean index doesn't rise from 656 nm to 486, where it is 2.87 and 2.21, so it has no Abbe number.", "Sunlight (AM1.5G) offers 52.1 mA/cm² above the band gap of 0.91 eV, of which a film 500 nm thick on a mirror, with no reflection at its front, absorbs 16.3 by direct transitions. With only the radiative loss of a perfect absorber with that gap, a film's efficiency would be 8.9%.", "HSE06 can hold up moments and open a false gap in a compound of a 4d or 5d metal that is really a metal, as many ruthenates and molybdates are.", "The remaining notes are on the crystal's structure and ground state.", "The crystal's relaxation began in space group Im-3m with 20 atoms in the primitive cell, and didn't keep that symmetry."]}, "run_times": {"this_property": ["HSE06 single point with band energies, 2 runs (40 atoms, 18 k-points, bands at 9 k-points, spin-polarised): 80 s to 2.4 min each on 32 vCPUs (AMD EPYC).", "PBEsol+U single point, 2 runs (40 atoms, 8 k-points, spin-polarised): 31 to 34 s each on 4 vCPUs (AMD EPYC).", "PBEsol+U search for the lowest filling of the orbitals (40 atoms, 8 k-points, spin-polarised, light settings): 6.0 min on 4 vCPUs (AMD EPYC).", "r²SCAN+U single point with independent-particle optics (40 atoms, 90 k-points, 352 bands, k·p interpolation between the k-points, spin-polarised): 5.7 min on 16 vCPUs (AMD EPYC).", "r²SCAN+U single point with independent-particle optics (40 atoms, 90 k-points, 1 k-point for the optics, 130 empty bands, spin-polarised): 2.1 min on 16 vCPUs (AMD EPYC).", "Together these used 4.5 vCPU-hours."]}}